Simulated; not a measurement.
{"formula": "VCrCoSi", "space_group": "F-43m", "property": "plasma frequency and Fermi velocity", "method": {"name": "r²SCAN", "program": "The DFT code and BoltzTraP2 26.3.1", "known_error": "In our tests on 28 metals, its plasma frequencies missed the measured ones by 13% in the median and were mostly too high, most of all in the magnets Fe and FeSn, at 1.7 and 2.6 times the measured."}, "notes": ["BoltzTraP2 interpolated the bands from 364 irreducible k-points. The sums over the Fermi surface are at 300 K, without spin–orbit coupling. The plasma frequency is Drude's, unscreened. All electrons are taken to have one mean free path λ, which isn't calculated. Correlations that make electrons heavier are left out.", "The remaining notes are on the crystal's structure and ground state.", "r²SCAN puts the magnetic metals Cr, Fe and Co too low in energy beside many of their compounds, so one that has been made can seem unstable, most of all where that element is among its competing phases."], "caution": "Some of these results are doubtful; see the notes after them.", "values": {"plasma_frequency_eV": 0.27, "rms_fermi_velocity_1e5_m_per_s": 1.47, "resistivity_times_mean_free_path_1e-16_ohm_m2": null}, "structure": {"cell": {"a": 5.644}, "sites": [["V", "4a", 0, 0, 0], ["Cr", "4c", 0.25, 0.25, 0.25], ["Co", "4d", 0.75, 0.75, 0.75], ["Si", "4b", 0.5, 0.5, 0.5]], "relaxed_in": "r²SCAN", "starting_structure": "a calculated one from the Open Quantum Materials Database"}, "ground_state": {"method": "r²SCAN", "program": "dft", "energy_above_hull_meV_per_atom": 88, "magnetic_order": "none"}, "notes_on_the_results": {"notes": ["On their own k-mesh, these sums have 0.015 states per eV and atom at the Fermi level.", "The resistivity times λ is 1100 × 10⁻¹⁶ Ω m² in all directions. A product of over 999 isn't given as a value, since it is only rough, and the k-mesh's noise can make it far too low.", "In this method it has few carriers, whose number rests on a slight overlap of the bands, so these figures are only rough.", "The remaining notes are on the crystal's structure and ground state.", "The ground state's bands, in r²SCAN, touch or overlap only slightly, and that functional can close a real gap."]}, "run_times": {"this_property": ["r²SCAN single point with band energies, 5 runs (4 atoms, 1,024 k-points): from 10 s (bands at 72 k-points) to 22 s (bands at 364 k-points) on 4 vCPUs (Intel Xeon), summing to 84 s.", "BoltzTraP2, band interpolation and Boltzmann transport, 3 runs (4 atoms, 5 bands): from 3 s (72 irreducible k-points) to 5 s (364 irreducible k-points) on 4 vCPUs (AMD EPYC), summing to 11 s.", "Together these used 6.3 vCPU-minutes."]}}